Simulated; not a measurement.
{"formula": "CaIr2Zn9", "space_group": "I4_1/amd", "property": "electric field gradients and quadrupole couplings", "method": {"name": "r²SCAN", "program": "dft", "known_error": "These runs use's own PAW data, which differ from the ground state's."}, "notes": ["The gradients are for atoms at rest. Vzz is the tensor's principal value of largest size. A coupling is the size of eQVzz/h, for the isotope's tabulated quadrupole moment Q (Stone, IAEA, INDC(NDS)-0833, 2021). A site's number counts its element's sites in the structure's order.", "Spin–orbit coupling is left out, which can move the gradients at and beside Ir. In our tests it moved some heavy elements' by next to nothing, and Bi's in Bi₂Se₃ by over half."], "caution": "Some of these results are doubtful; see the notes after them.", "structure": {"origin_choice": 2, "cell": {"a": 10.455, "c": 6.897}, "sites": [["Ca", "4a", 0, 0.75, 0.125], ["Ir", "8d", 0, 0, 0.5], ["Zn", "4b", 0, 0.25, 0.375], ["Zn", "32i", 0.1219, 0.0414, 0.1831]], "relaxed_in": "r²SCAN", "starting_structure": "a calculated one from the Alexandria database"}, "values": {"sites": {"Ca": {"Vzz_1e21_V_per_m2": 0.19, "asymmetry": 0.0, "isotope": "43Ca", "quadrupole_coupling_size_MHz": 0.188, "highest_NQR_line_MHz": 0.04}, "Ir": {"Vzz_1e21_V_per_m2": 13.8, "asymmetry": 0.79, "Vzz_axis": "towards a neighbouring Zn", "isotope": "191Ir", "quadrupole_coupling_size_MHz": 272, "highest_NQR_line_MHz": 150}, "Zn1": {"Vzz_1e21_V_per_m2": 5.23, "asymmetry": 0.0, "isotope": "67Zn", "quadrupole_coupling_size_MHz": 15.4, "highest_NQR_line_MHz": 4.63}, "Zn2": {"Vzz_1e21_V_per_m2": -5.5, "asymmetry": 0.98, "isotope": "67Zn", "quadrupole_coupling_size_MHz": 16.2, "highest_NQR_line_MHz": 4.31}}}, "ground_state": {"method": "r²SCAN", "program": "dft", "energy_above_hull_meV_per_atom": 27, "magnetic_order": "none"}, "notes_on_the_results": {"notes": ["By Löwdin's projections in the DFT code, Ir's d orbitals hold 8.66 electrons, and dxy + dx²−y² − (dxz + dyz)/2 − dz² is +0.02, with z along the axis of Vzz. These counts move charge from anions to cations, so they compare only between sites with like neighbours, and to about 0.03 electron. A positive imbalance makes Vzz more positive, but uneven p orbitals, which aren't counted, often outweigh it.", "The gradient at Ir is less sure than the known error says.", "At Ca, Zn1 and Zn2, a coarser mesh of k-points may change the gradient by up to a quarter, or by 0.04 × 10²¹ V/m² where it is small.", "Where the asymmetry is near 1, Vzz's sign and axis say little."]}, "run_times": {"this_property": ["r²SCAN single point with electric field gradients (24 atoms, 500 k-points): 69 s on 4 vCPUs (Intel Xeon).", "r²SCAN single point with electric field gradients on a coarser k-mesh as a check (24 atoms, 256 k-points): 94 s on 4 vCPUs (Intel Xeon).", "r²SCAN single point (24 atoms, 256 k-points): 15 s on 16 vCPUs (AMD EPYC).", "Together these used 15 vCPU-minutes."]}}